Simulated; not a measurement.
{"formula": "AgC2N2H4S", "space_group": "P-1", "property": "electric field gradients and quadrupole couplings", "method": {"name": "r²SCAN+rVV10", "program": "dft", "known_error": "In our tests on 74 crystals, 83 quadrupole couplings of various elements lay typically 10% from the measured ones, and within 25% four times in five, though small ones can be far off."}, "notes": ["The gradients are for atoms at rest. Vzz is the tensor's principal value of largest size. A coupling is the size of eQVzz/h, for the isotope's tabulated quadrupole moment Q (Stone, IAEA, INDC(NDS)-0833, 2021). A site's number counts its element's sites in the structure's order.", "Our tests had no ²H, and no ¹⁴N in a molecule. Where water or a CH₃, NH₃ or NH₄ group turns, a measured coupling is an average, and can be far smaller.", "The remaining notes are on the crystal's structure and ground state.", "r²SCAN+rVV10 puts Cu's and Ag's filled d levels too high, so such a compound's gap is typically 0.6 to 1.1 eV too narrow, and can close."], "caution": "The crystal's structure or ground state is in some doubt; see the notes after the results.", "structure": {"cell": {"a": 5.885, "b": 6.172, "c": 7.075, "alpha": 65.88, "beta": 78.5, "gamma": 83.37}, "sites": [["Ag", "2i", 0.0638, 0.2231, 0.1071], ["C", "2i", 0.3815, 0.0128, 0.5626], ["C", "2i", 0.3901, 0.7207, 0.1207], ["N", "2i", 0.2638, 0.7861, 0.6732], ["N", "2i", 0.4197, 0.2763, 0.9702], ["H", "2i", 0.2324, 0.7261, 0.5663], ["H", "2i", 0.2702, 0.1403, 0.4569], ["H", "2i", 0.3692, 0.6609, 0.7639], ["H", "2i", 0.4001, 0.0816, 0.6785], ["S", "2i", 0.1247, 0.7085, 0.2472]], "relaxed_in": "r²SCAN+rVV10", "starting_structure": "a measured one from the Crystallography Open Database"}, "values": {"sites": {"Ag": {"Vzz_1e21_V_per_m2": -17.3, "asymmetry": 0.19}, "C1": {"Vzz_1e21_V_per_m2": 2.63, "asymmetry": 0.32}, "C2": {"Vzz_1e21_V_per_m2": -3.08, "asymmetry": 0.06}, "N1": {"Vzz_1e21_V_per_m2": -6.07, "asymmetry": 0.4, "Vzz_axis": "at 67° to the line to its nearest atom, an H", "isotope": "14N", "quadrupole_coupling_size_MHz": 3.0, "highest_NQR_line_MHz": 2.55}, "N2": {"Vzz_1e21_V_per_m2": -2.9, "asymmetry": 0.16, "Vzz_axis": "towards a neighbouring C", "isotope": "14N", "quadrupole_coupling_size_MHz": 1.43, "highest_NQR_line_MHz": 1.13}, "H1": {"Vzz_1e21_V_per_m2": 3.33, "asymmetry": 0.11, "isotope": "2H", "quadrupole_coupling_size_MHz": 0.23, "highest_NQR_line_MHz": 0.179}, "H2": {"Vzz_1e21_V_per_m2": 2.63, "asymmetry": 0.06, "isotope": "2H", "quadrupole_coupling_size_MHz": 0.182, "highest_NQR_line_MHz": 0.139}, "H3": {"Vzz_1e21_V_per_m2": 3.39, "asymmetry": 0.09, "isotope": "2H", "quadrupole_coupling_size_MHz": 0.235, "highest_NQR_line_MHz": 0.181}, "H4": {"Vzz_1e21_V_per_m2": 2.66, "asymmetry": 0.06, "isotope": "2H", "quadrupole_coupling_size_MHz": 0.184, "highest_NQR_line_MHz": 0.141}, "S": {"Vzz_1e21_V_per_m2": 20.2, "asymmetry": 0.07, "isotope": "33S", "quadrupole_coupling_size_MHz": 33.8, "highest_NQR_line_MHz": 16.9}}}, "ground_state": {"method": "r²SCAN+rVV10", "program": "dft", "energy_above_hull_meV_per_atom": 173, "magnetic_order": "none"}, "notes_on_the_results": {"notes": ["By Löwdin's projections, N1's p orbital along the axis of Vzz holds 1.68 electrons, and the two across it 1.28 each on average; N2's p orbital along the axis of Vzz holds 1.44 electrons, and the two across it 1.26 each on average. These counts move charge from anions to cations, so they compare only between sites with like neighbours, and to about 0.03 electron. In our tests such counts followed large changes of a gradient, but not always those of about 10%.", "The remaining notes are on the crystal's structure and ground state.", "Its volume ends 6% smaller than in the measured structure from which it began.", "The crystal's strongest bonds, judged by their lengths, formed layers before its relaxation, and now form a three-dimensional network."]}, "run_times": {"this_property": ["r²SCAN+rVV10 single point with electric field gradients (20 atoms, 180 k-points): 9 s on 16 vCPUs (AMD EPYC).", "r²SCAN+rVV10 single point (20 atoms, 180 k-points): 15 s on 16 vCPUs (AMD EPYC).", "Together these used 6.4 vCPU-minutes."]}}